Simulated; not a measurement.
{"formula": "Ca7Pt2Au2", "space_group": "Imm2", "property": "electric field gradients and quadrupole couplings", "method": {"name": "r²SCAN", "program": "dft", "known_error": "These runs use's own PAW data, which differ from the ground state's."}, "notes": ["The gradients are for atoms at rest. Vzz is the tensor's principal value of largest size. A coupling is the size of eQVzz/h, for the isotope's tabulated quadrupole moment Q (Stone, IAEA, INDC(NDS)-0833, 2021). A site's number counts its element's sites in the structure's order.", "Spin–orbit coupling is left out, which can move the gradients at and beside Pt and Au. In our tests it moved some heavy elements' by next to nothing, and Bi's in Bi₂Se₃ by over half.", "We haven't compared a gradient at Pt with measurement, so the known error doesn't cover it."], "caution": "Some of these results are doubtful; see the notes after them.", "values": {"sites": {"Ca1": {"Vzz_1e21_V_per_m2": 1.34, "asymmetry": 0.79, "isotope": "43Ca", "quadrupole_coupling_size_MHz": 1.33, "highest_NQR_line_MHz": 0.265}, "Ca2": {"Vzz_1e21_V_per_m2": 1.45, "asymmetry": 0.14, "isotope": "43Ca", "quadrupole_coupling_size_MHz": 1.43, "highest_NQR_line_MHz": 0.306}, "Ca3": {"Vzz_1e21_V_per_m2": -1.2, "asymmetry": 0.77, "isotope": "43Ca", "quadrupole_coupling_size_MHz": 1.18, "highest_NQR_line_MHz": 0.237}, "Ca4": {"Vzz_1e21_V_per_m2": 2.01, "asymmetry": 0.46, "isotope": "43Ca", "quadrupole_coupling_size_MHz": 1.98, "highest_NQR_line_MHz": 0.415}, "Pt": {"Vzz_1e21_V_per_m2": -8.84, "asymmetry": 0.98}, "Au1": {"Vzz_1e21_V_per_m2": -2.55, "asymmetry": 0.1, "Vzz_axis": "along b", "isotope": "197Au", "quadrupole_coupling_size_MHz": 33.8, "highest_NQR_line_MHz": 16.9}, "Au2": {"Vzz_1e21_V_per_m2": -4.17, "asymmetry": 0.26, "Vzz_axis": "along a", "isotope": "197Au", "quadrupole_coupling_size_MHz": 55.2, "highest_NQR_line_MHz": 27.9}}}, "structure": {"cell": {"a": 4.185, "b": 15.203, "c": 9.377}, "sites": [["Ca", "2a", 0, 0, 0], ["Ca", "4d", 0, 0.1183, 0.4078], ["Ca", "4d", 0, 0.3143, 0.6187], ["Ca", "4d", 0, 0.3599, 0.2415], ["Pt", "4d", 0, 0.2375, 0.9193], ["Au", "2a", 0, 0, 0.6716], ["Au", "2b", 0, 0.5, 0.7353]], "relaxed_in": "r²SCAN", "starting_structure": "a calculated one from the Alexandria database"}, "ground_state": {"method": "r²SCAN", "program": "dft", "energy_above_hull_meV_per_atom": 22, "magnetic_order": "none"}, "notes_on_the_results": {"notes": ["At Au1, a coarser mesh of k-points changes the gradient by 9%.", "At Au2, a coarser mesh of k-points changes the gradient by 12%.", "By Löwdin's projections in the DFT code, Au1's d orbitals hold 9.71 electrons, and dxy + dx²−y² − (dxz + dyz)/2 − dz² is +0.01, with z along the axis of Vzz; Au2's d orbitals hold 9.70 electrons, and dxy + dx²−y² − (dxz + dyz)/2 − dz² is 0.00, with z along the axis of Vzz. These counts move charge from anions to cations, so they compare only between sites with like neighbours, and to about 0.03 electron. A positive imbalance makes Vzz more positive, but uneven p orbitals, which aren't counted, often outweigh it.", "The gradient at Pt is what is left of large parts that cancel.", "The gradient at Au1 and Au2 is less sure than the known error says. Those of linear gold(I) were 11 to 38% too small, and those of square-planar gold(III) up to 1.9 mm/s off, most of all where the measured one is near zero.", "At Ca1, Ca2, Ca3, Ca4 and Pt, a coarser mesh of k-points may change the gradient by up to a quarter, or by 0.04 × 10²¹ V/m² where it is small.", "Where the asymmetry is near 1, Vzz's sign and axis say little."]}, "run_times": {"this_property": ["r²SCAN single point with electric field gradients (11 atoms, 675 k-points): 3.1 min on 4 vCPUs (Intel Xeon).", "r²SCAN single point with electric field gradients on a coarser k-mesh as a check (11 atoms, 288 k-points): 33 s on 4 vCPUs (Intel Xeon).", "r²SCAN single point (11 atoms, 288 k-points): 53 s on 4 vCPUs (AMD EPYC).", "Together these used 18 vCPU-minutes."]}}